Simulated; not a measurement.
{"conductor": "RuAl (CsCl type)", "boundary": "Σ5 (310)[001] symmetric tilt boundary", "disorientation_deg": 36.9, "series": ["The resistance of grain boundaries in RuAl (CsCl type): symmetric tilt about [001]", "The resistance of grain boundaries in RuAl (CsCl type): the misorientation of the (310) twin, on other planes through [001]", "The resistance of the Σ5 (310)[001] symmetric tilt boundary in cubic conductors"], "method": "Landauer transmission at zero bias between two semi-infinite perfect crystals, from plane-wave PAW DFT in our DFT code, in r²SCAN, PBEsol and LAK (the meta-GGA of Lebeda, Aschebrock and Kümmel), all on one structure. The junction's potential comes from a slab of 102 atoms, with about 15 Å or more of each crystal, k-points that span 38 Å or more, a Gaussian smearing of 0.1 eV and no search for lower electronic states. The program then solved that slab again with Fermi–Dirac occupations at 300 K, on k-points that it chose for an error of 1% in the resistance (204 inequivalent ones in r²SCAN, where the table of runs counts the first run's). Each crystal's potential comes from a bulk run of its own. The plane waves fade out smoothly around 450 eV in r²SCAN, 360 eV in PBEsol and 570 eV in LAK. The conductance per area, G, is averaged over the electrons' energies at 300 K, with the atoms at rest, and is summed over 310 inequivalent k-points in r²SCAN, which the program refined. With G₁ and G₂ the perfect crystals' ballistic conductances, the specific resistance is 1/G − (1/G₁ + 1/G₂)/2, a formula that takes the arriving electrons' directions to be randomised. 1 fΩ m² is 10⁻¹⁵ Ω m².", "structure_found_by": "The clean boundary is flat, ordered and at 0 K. 759 trials on interatomic potentials, ranked by the learned potential PET-MAD, proposed its forms, at the crystal's own composition. r²SCAN relaxed the best in a periodic bicrystal, whose boundaries are about 13 Å apart, and this is the lowest that ended soundly, or the simplest that ties with it. It was then set between two perfect crystals at r²SCAN's lattice, which were held at the offset of that bicrystal's grains, and r²SCAN relaxed the 18 Å between them again, in a slab with about 7 Å or more of each.", "tests": "On 15 ordered grain boundaries in 11 conductors, 25 Å of each crystal in the slab changed the resistance by at most 0.5%. Relaxing a region about 10 Å thicker around each of those boundaries changed its resistance by at most 2%. As a second code, SIESTA with TBtrans repeated 200 of our smaller ordered boundaries in PBEsol, on the same structures and by the same formula. Of those, 95 had a guest, and 183 were drawn at random. It gave no result on 2 more. Our DFT code's whole resistance differed from SIESTA's by a median 1.3%, and by at most 20%.", "lab_check": "We found no usable measurement of the resistance of a boundary or fault in such a compound. On elemental metals' clean boundaries this method missed its lab check, as in earlier studies, since real polycrystals resisted up to several times as much.", "doubts": ["Some of these results are doubtful; see the notes after them."], "results": {"r²SCAN": {"specific_resistance_fOhm_m2": 2.38, "conductance_per_fOhm_m2": 0.3176, "perfect_crystal's_ballistic_conductance_per_fOhm_m2": 1.31, "percent_of_channels_reflected": 75.7, "program's_estimate_of_the_k_sum's_error_in_the_conductance_percent": 0.8}, "PBEsol": {"specific_resistance_fOhm_m2": 2.23, "conductance_per_fOhm_m2": 0.3342, "perfect_crystal's_ballistic_conductance_per_fOhm_m2": 1.31, "percent_of_channels_reflected": 74.5, "program's_estimate_of_the_k_sum's_error_in_the_conductance_percent": 0.8}, "LAK": {"specific_resistance_fOhm_m2": 2.56, "conductance_per_fOhm_m2": 0.3005, "perfect_crystal's_ballistic_conductance_per_fOhm_m2": 1.3, "percent_of_channels_reflected": 76.9, "program's_estimate_of_the_k_sum's_error_in_the_conductance_percent": 0.8}}, "range_across_methods_as_percent_of_their_mean": 13.8, "resistivity_that_one_such_boundary_across_a_line_every_10_nm_would_add_uOhm_cm": {"r²SCAN": 23.8, "PBEsol": 22.3, "LAK": 25.6}, "copper_calculated_likewise": {"boundary": "Σ5 (210)[001] symmetric tilt boundary", "specific_resistance_fOhm_m2": {"r²SCAN": 0.142, "PBEsol": 0.14, "LAK": 0.146}, "this_boundary's_over_that": {"r²SCAN": 17, "PBEsol": 16, "LAK": 18}}, "the_boundary": {"about": "In r²SCAN, for the clean boundary in the periodic bicrystal. A bond joins unlike atoms within 3.23 Å. An atom is disturbed if its neighbours lie, as a root mean square, over a tenth of the shortest bond from their places in either grain.", "lattice_constants_A": [2.983, 2.983, 2.983], "energy_J_m2": 1.424, "excess_volume_A3_per_A2": 0.25, "repeat's_area_A2": 28.1, "the_boundary's_plane_is": "no mirror or glide plane", "disturbed_atoms_per_nm2": 42.6, "net_bonds_missing_per_nm2": 21.3, "shortest_distances_A": {"bicrystal": {"Al–Al": 2.65, "Al–Ru": 2.41, "Ru–Ru": 2.57}, "bulk": {"Al–Al": 2.98, "Al–Ru": 2.58, "Ru–Ru": 2.98}}}, "its_electrons": {"method": "r²SCAN", "percent_reflected_at_0.15_eV_below_the_Fermi_level_at_it_and_0.15_eV_above": [77, 76, 72], "least_and_most_Bader_charge_e": {"between_the_crystals": {"Al": [1.59, 2.13], "Ru": [-2.79, -0.83]}, "in_the_lower_crystal": {"Al": 2.12, "Ru": -2.12}}}, "structure": {"repeat_in_the_plane_A": [[2.983, 0.0, 0.0], [0.0, 9.4332, 0.0]], "lower_crystal": {"fills_the_heights_below_A": 3.129, "vectors_A": [[2.983, 0.0, 0.0], [0.0, 9.4332, 0.0], [0.0, -2.83, 0.9433]], "atoms_A": [["Ru", -1.492, 6.699, 4.544], ["Al", 0.0, 5.755, 6.43]]}, "atoms_between_A": [["Al", 0.0, 4.806, 3.604], ["Ru", 1.492, 0.094, 3.595], ["Al", 0.0, 1.982, 4.544], ["Ru", 1.492, 6.703, 4.525], ["Al", 0.0, 8.585, 5.493], ["Ru", 1.492, 3.866, 5.499], ["Al", 0.0, 5.783, 6.395], ["Ru", 1.492, 1.044, 6.433], ["Al", 0.0, 2.899, 7.399], ["Ru", 1.492, 7.644, 7.382], ["Ru", 1.492, 4.834, 8.262], ["Al", 0.0, 0.117, 8.304], ["Al", 0.0, 6.625, 9.285], ["Ru", 1.492, 1.99, 9.354], ["Al", 0.0, 3.952, 10.022], ["Ru", 1.492, 8.488, 10.181], ["Al", 0.0, 0.806, 11.011], ["Ru", 1.492, 5.628, 11.347], ["Al", 0.0, 7.65, 11.951], ["Ru", 0.0, 2.896, 12.214], ["Ru", 1.492, 0.757, 13.132], ["Al", 0.0, 5.329, 13.369], ["Ru", 1.492, 3.507, 14.215], ["Al", 0.0, 8.454, 14.468], ["Ru", 1.492, 6.47, 15.042], ["Al", 0.0, 1.69, 15.166], ["Al", 0.0, 4.619, 16.136], ["Ru", 1.492, 9.331, 16.188], ["Ru", 1.492, 2.723, 17.031], ["Al", 0.0, 7.402, 17.039], ["Ru", 1.492, 5.564, 17.996], ["Al", 0.0, 0.87, 18.048], ["Al", 0.0, 3.672, 18.928], ["Ru", 1.492, 8.384, 18.936], ["Al", 0.0, 6.501, 19.892], ["Ru", 1.492, 1.798, 19.905], ["Al", 0.0, 9.332, 20.827], ["Ru", 1.492, 4.614, 20.834]], "upper_crystal": {"fills_the_heights_above_A": 21.305, "vectors_A": [[-2.983, 0.0, 0.0], [0.0, -9.4332, 0.0], [0.0, 2.83, 0.9433]], "atoms_A": [["Ru", 1.492, 2.735, 17.06], ["Al", 0.0, 3.678, 18.947]]}}, "notes_on_the_results": {"doubts": ["In the transmission's longer slab r²SCAN leaves a force of 0.11 eV/Å on a relaxed atom."]}, "run_times": ["r²SCAN relaxation between two leads, in our DFT code (66 atoms): 15 s on one H200.", "r²SCAN transmission in our DFT code (102 atoms): 143 s on one H200.", "PBEsol transmission in our DFT code (102 atoms): 106 s on one H200.", "LAK transmission in our DFT code (102 atoms): 206 s on one H200."]}